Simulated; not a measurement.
{"formula": "ScPdPt", "space_group": "P6_3/mmc", "property": "orbital make-up of the electronic states", "method": {"name": "r²SCAN, with Löwdin's projections of the states", "program": "our DFT code", "known_error": "In our tests on 61 crystals, our DFT code and VASP agreed within 0.05 eV on a centre and 1 point on a share nine times in ten, but another choice of orbitals often changes a share by 10 to 60% of itself, and typically moves a centre by 0.1 eV, or by 0.3 for an early metal's d and 0.7 for a metal's p."}, "notes": ["Our DFT code projects the states on free atoms' orbitals, made orthogonal by Löwdin's method, and our own script averages over energy, so counts and shares are approximate.", "A shell's centre is the mean energy of the middle 80% of its filled states, over all its element's atoms, and its marks are the means around their 10% and 90% points. Its count includes its share of the bonds, so a formally empty shell has one too.", "Energies are from the Fermi level, and states are counted down to −12 eV, or −17 for Sc 3d. A shell may have gaps between its marks, so its centre is a mean and needn't be a level. Weight in a distant band can pull a mark far out, and the centre too.", "Densities of states are of both spins, and are converged to about 5%, except beside narrow peaks and in dips. Those at the Fermi level are averaged over about 0.1 eV, so beside a steep edge they take in its tail.", "The d shell of Sc is wide enough to take in part of the neighbours' states, so its weight in the filled states and at the Fermi level can be too high.", "These states are calculated without spin–orbit coupling, which would split Pt 5d."], "caution": "Some of these results are doubtful; see the notes after them.", "values": {"filled_shells": {"Sc 3d": {"electrons_per_atom": 1.7, "centre_eV": -3.06, "lower_mark_eV": -5.3, "upper_mark_eV": -0.6}, "Pd 4d": {"electrons_per_atom": 9.3, "centre_eV": -3.5, "lower_mark_eV": -5.0, "upper_mark_eV": -1.9}, "Pt 5d": {"electrons_per_atom": 9.0, "centre_eV": -3.35, "lower_mark_eV": -5.1, "upper_mark_eV": -1.5}}, "states_at_the_fermi_level_per_eV_per_atom": 0.36, "mean_states_per_eV_per_atom_in_ranges_from_the_fermi_level": {"−1.5 to 0 eV": 0.46, "−0.3 to 0 eV": 0.31, "0 to 0.3 eV": 0.37, "0 to 1.5 eV": 0.55}, "shares_at_the_fermi_level_percent": {"Sc 3d": 36, "Pt 5d": 14, "Pd 4d": 10, "the rest": 40}, "states_at_the_fermi_level_per_eV_per_atom_of_its_element": {"Sc 3d": 0.39, "Pd 4d": 0.11, "Pt 5d": 0.15}}, "structure": {"cell": {"a": 4.519, "c": 5.542}, "sites": [["Sc", "2c", "1/3", "2/3", 0.25], ["Pd", "2d", "1/3", "2/3", 0.75], ["Pt", "2a", 0, 0, 0]], "relaxed_in": "r²SCAN", "starting_structure": "a calculated one from the Alexandria database"}, "ground_state": {"method": "r²SCAN", "program": "our DFT code", "energy_above_hull_meV_per_atom": 27, "magnetic_order": "none"}, "notes_on_the_results": {"notes": ["Within 1.5 eV of the Fermi level the density of states, per eV and atom and averaged over about 0.1 eV, is highest (0.96) at the upper end of that range. Within 1.5 eV of the Fermi level it is lowest (0.30) at −0.20 eV.", "The rest of the states lies in shells that aren't named, such as most elements' outer s, or in no orbital, as between the atoms. At the Fermi level it is so large that the named shells are a poor description. Most metals' empty p shells aren't projected on, so their neighbours' counts and shares take in part of that weight."]}, "run_times": {"this_property": ["Our DFT code, r²SCAN single point with density of states (6 atoms, 567 k-points, 3,468-point k-mesh for the density of states): 34 s on 4 vCPUs (AMD EPYC)."]}}